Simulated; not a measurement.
{"material": "amorphous SiO₂/largely crystalline HfO₂ with an oxide layer of 50% Sc and 50% Sr", "family": "dipole layers between amorphous silica and largely crystalline hafnia", "design": {"dopant": "Sr", "codopant": "Sc", "share": 50}, "added_cations_1e14_per_cm2": {"Sc": 3.63, "Sr": 3.63}, "method": "Learned potentials made this structure. NEP89 quenched the two films, and PET-MAD relaxed them, and then, with every mass set to 25 u, melted the middle of the stack at 5000 K, held it at 3200 K for 4.5 ps, cooled it to 1400 K in 9 ps and then to 100 K, and relaxed it. r²SCAN at 500 eV (PAW, Γ point, dipole correction) then relaxed it for up to 12 steps, towards 0.12 eV/Å. Atoms tagged 0 stayed where the potentials put them, and those tagged 2 moved as one body. The undoped stacks' and crystalline oxides' values were calculated beforehand in the DFT code, with the same PAW files. A threshold shift is the vacuum step of a blank, which is the same stack with a layer of HfO₂, less this stack's.", "check_against_measurements": "This method missed its check: for six elements, differences between mean shifts were 0.32 V off, where 0.25 was allowed and predicting no change gives 0.44. That supports a large change's direction, and not its size. The other quantities are unchecked. Measured with Sc alone, in other stacks: −0.05 V for a whole film of its oxide, with fixed charge taken out (Adachi et al., ECS Transactions 11(4), 157, 2007). Measured with Sr alone, in other stacks: the most negative of five caps of unknown dose (Kirsch et al., Applied Physics Letters, 2008), whose shifts were 0.25 to 0.6 V in size (Sivasubramani et al., VLSI Symposium 2007).", "limits": "There is no silicon channel, gate metal or fixed charge, and the layer was put at the interface by hand. The potentials have no explicit long-range electrostatics. PET-MAD's energies favour large dipoles more than r²SCAN's do, so it probably exaggerates differences between layers. The slab's free faces can set its gap. The melt's height is fixed by an assumed volume for each oxide, which the added thickness mostly repeats.", "note": "This is one small glass. Its step scatters from glass to glass by 0.6 to 1.2 V, depending on the layer, so only the mean of many is a prediction. A state's shares are as the DFT code divides it among the atoms, and another division would give other shares.", "zero_of_the_shifts": "The blank only adds HfO₂ to HfO₂, which should shift nothing, yet its vacuum step lies 0.26 ± 0.05 V from that of the stack with no layer, for an unknown cause. So the zero of these shifts is unsure by about that much, and those from the blank were mostly more negative than the measured ones.", "threshold_shift_of_all_cells_V": {"mean": -0.715, "standard_error": 0.079, "cells": 128, "mean_from_the_stack_with_no_layer": -0.45}, "r2SCAN": {"vacuum_step_hafnia_less_silica_eV": -0.525, "slab_gap_eV": 4.369, "highest_filled_state_shares": {"O": 0.94, "Si": 0.02, "Hf": 0.02, "Sr": 0.02, "Sc": 0.0}, "lowest_empty_state_shares": {"O": 0.4, "Si": 0.0, "Hf": 0.6, "Sr": 0.0, "Sc": 0.01}, "threshold_shift_V": -0.864, "largest_force_left_eV_per_angstrom": 0.114, "dopants": {"Sc": {"effective_coordination_number": 4.6, "oxygen_bond_angstrom": 2.065, "share_of_its_oxygens_on_Si": 0.35, "share_of_its_oxygens_on_Hf": 0.76}, "Sr": {"effective_coordination_number": 5.2, "oxygen_bond_angstrom": 2.545, "share_of_its_oxygens_on_Si": 0.53, "share_of_its_oxygens_on_Hf": 0.53}}, "Si_O_Si_bridges": 41, "oxygens_on_one_Si": 14, "O_O_bonds": 0}, "structure_from_the_learned_potentials": {"cell_angstrom": [10.5, 10.5, 29.0], "elements": "O O O Si O O Si Si O O O O O O Si O O Si Si O O O Si O O Si Si Si Si O O O Si Si O O O O O O O O O Si O Si O O O O O O Si Si Si O Si O Si O Si O O Si O Si Si O O O O O O O Hf O O O Hf O O O Hf O O O O Hf Hf Hf O Hf Hf Hf O Hf Hf O Hf O Hf Hf O O O Hf Hf O O O O O Hf O O O Hf O O O Hf Hf O Hf O Hf Hf O O O O O O O O O Hf O O O O O O O Sr O Sr O O Sr Sc O Sc Sr O Sc O O O O Sc O", "tags": "001010111011001110000110000011110101011110001100110011000111111100001100212122211211121222112121112111212212211112122212222121111112221122221212111111111111111111", "positions_angstrom": [[1.993, 1.491, 8.94], [4.124, 2.274, 7.543], [9.859, 9.996, 14.791], [9.264, 4.665, 6.018], [6.819, 3.752, 13.852], [5.684, 2.677, 5.511], [4.722, 9.938, 9.59], [3.889, 4.096, 12.515], [8.694, 9.158, 10.258], [8.797, 4.752, 7.573], [9.078, 5.097, 14.11], [1.071, 5.629, 9.711], [2.145, 7.383, 8.003], [10.11, 0.345, 8.695], [6.318, 5.246, 10.789], [9.008, 3.156, 12.339], [3.053, 3.678, 9.822], [0.971, 0.713, 7.932], [4.201, 2.12, 5.937], [4.209, 0.537, 5.575], [8.827, 8.846, 6.028], [3.974, 2.477, 12.442], [8.708, 10.457, 9.356], [0.707, 1.694, 6.649], [6.186, 9.282, 6.008], [2.077, 8.446, 6.77], [9.853, 7.606, 6.338], [4.667, 9.713, 6.396], [4.494, 0.985, 12.049], [4.736, 7.713, 12.419], [8.94, 3.636, 9.714], [6.618, 4.513, 9.365], [0.854, 7.152, 8.967], [9.459, 2.663, 10.855], [7.365, 2.613, 7.642], [5.02, 4.708, 11.542], [4.688, 10.034, 7.984], [3.809, 8.592, 9.995], [1.897, 7.734, 12.637], [0.782, 8.175, 10.236], [0.589, 9.931, 12.462], [10.065, 7.369, 7.964], [2.804, 2.816, 5.364], [7.881, 3.848, 8.56], [4.49, 0.846, 10.376], [6.459, 10.138, 13.87], [1.689, 9.894, 7.375], [1.978, 3.761, 7.641], [0.576, 3.133, 10.856], [6.091, 6.824, 10.399], [3.549, 8.567, 6.095], [7.71, 10.076, 8.031], [0.706, 10.469, 14.034], [1.69, 4.327, 10.494], [2.926, 2.761, 8.51], [8.186, 3.61, 5.345], [1.425, 3.113, 6.256], [6.002, 9.284, 10.453], [8.057, 4.335, 13.096], [7.6, 5.369, 11.809], [5.039, 7.989, 10.898], [8.724, 1.244, 10.462], [5.969, 0.706, 12.717], [0.626, 8.37, 11.879], [9.304, 6.249, 5.602], [7.235, 2.443, 6.02], [7.643, 9.903, 6.421], [7.726, 0.898, 5.729], [5.079, 9.704, 14.704], [2.37, 4.612, 11.98], [0.268, 4.088, 5.685], [0.856, 7.983, 5.786], [8.233, 4.748, 23.602], [9.226, 4.647, 20.052], [1.689, 2.995, 23.226], [9.62, 1.101, 19.971], [8.231, 1.249, 23.598], [0.218, 9.996, 21.841], [9.604, 8.246, 22.127], [4.279, 1.359, 20.03], [3.29, 7.403, 15.228], [0.216, 2.998, 21.839], [3.522, 5.544, 15.788], [3.475, 10.395, 12.609], [0.921, 3.718, 18.567], [2.941, 10.003, 21.643], [4.196, 7.982, 19.894], [1.69, 9.996, 23.228], [1.69, 6.495, 23.222], [6.941, 6.496, 23.23], [6.838, 3.746, 18.636], [2.448, 2.942, 19.475], [4.356, 8.248, 22.125], [3.585, 9.98, 19.303], [2.984, 8.248, 23.594], [8.87, 6.495, 19.379], [5.356, 6.881, 18.097], [5.611, 9.874, 18.804], [6.937, 2.995, 23.227], [0.611, 6.368, 19.074], [8.574, 2.817, 19.237], [5.945, 9.974, 16.728], [0.541, 1.247, 23.654], [5.234, 5.318, 16.82], [2.984, 4.745, 23.593], [9.604, 1.246, 22.127], [0.344, 10.082, 19.288], [5.793, 8.25, 23.655], [5.466, 2.995, 21.837], [7.894, 9.922, 17.615], [9.448, 8.471, 19.926], [3.56, 9.906, 17.278], [3.389, 8.642, 13.626], [2.942, 6.498, 21.639], [8.929, 2.326, 17.311], [5.468, 6.498, 21.84], [4.351, 1.245, 22.127], [0.543, 4.749, 23.652], [7.003, 7.009, 19.143], [8.192, 9.996, 21.644], [6.939, 9.996, 23.227], [9.602, 4.747, 22.127], [8.234, 8.246, 23.6], [5.501, 2.294, 18.618], [0.543, 8.244, 23.653], [2.511, 6.658, 19.622], [0.476, 5.348, 17.352], [1.952, 9.672, 14.851], [9.737, 7.634, 12.354], [1.889, 0.886, 19.398], [5.635, 1.529, 16.834], [8.19, 6.496, 21.644], [0.218, 6.496, 21.833], [5.792, 4.746, 23.652], [7.094, 1.412, 19.599], [1.762, 4.568, 15.932], [4.355, 4.746, 22.123], [5.79, 1.246, 23.653], [2.937, 2.992, 21.64], [2.983, 1.248, 23.602], [3.485, 4.824, 19.916], [8.188, 3.0, 21.643], [0.273, 10.094, 17.357], [5.47, 9.997, 21.834], [9.18, 7.597, 14.851], [9.012, 5.653, 17.475], [7.322, 4.023, 16.175], [1.04, 1.529, 14.281], [3.862, 4.563, 14.053], [0.704, 3.822, 13.756], [9.09, 0.47, 16.422], [3.152, 6.665, 17.707], [7.46, 9.976, 19.589], [3.102, 1.429, 15.888], [0.618, 7.135, 16.337], [1.943, 8.537, 16.677], [7.289, 8.897, 13.21], [3.608, 2.834, 17.916], [7.297, 0.17, 15.175], [1.876, 8.713, 19.145], [7.951, 8.033, 11.573], [5.964, 7.97, 16.683]]}, "structure_after_r2SCAN": {"cell_angstrom": [10.5, 10.5, 29.0], "elements": "O O O Si O O Si Si O O O O O O Si O O Si Si O O O Si O O Si Si Si Si O O O Si Si O O O O O O O O O Si O Si O O O O O O Si Si Si O Si O Si O Si O O Si O Si Si O O O O O O O Hf O O O Hf O O O Hf O O O O Hf Hf Hf O Hf Hf Hf O Hf Hf O Hf O Hf Hf O O O Hf Hf O O O O O Hf O O O Hf O O O Hf Hf O Hf O Hf Hf O O O O O O O O O Hf O O O O O O O Sr O Sr O O Sr Sc O Sc Sr O Sc O O O O Sc O", "tags": "001010111011001110000110000011110101011110001100110011000111111100001100212122211211121222112121112111212212211112122212222121111112221122221212111111111111111111", "positions_angstrom": [[1.993, 1.491, 8.94], [4.124, 2.274, 7.543], [9.543, 9.796, 14.594], [9.264, 4.665, 6.018], [6.674, 3.541, 13.694], [5.684, 2.677, 5.511], [4.642, 9.874, 9.574], [3.81, 4.004, 12.47], [8.643, 9.148, 10.22], [8.797, 4.752, 7.573], [8.923, 4.928, 14.102], [1.051, 5.628, 9.697], [2.145, 7.383, 8.003], [10.11, 0.345, 8.695], [6.241, 5.159, 10.764], [8.946, 3.064, 12.295], [3.032, 3.683, 9.813], [0.971, 0.713, 7.932], [4.201, 2.12, 5.937], [4.209, 0.537, 5.575], [8.827, 8.846, 6.028], [3.76, 2.384, 12.381], [8.702, 10.448, 9.337], [0.707, 1.694, 6.649], [6.186, 9.282, 6.008], [2.077, 8.446, 6.77], [9.853, 7.606, 6.338], [4.667, 9.713, 6.396], [4.267, 0.889, 11.994], [4.478, 7.562, 12.327], [8.932, 3.64, 9.71], [6.588, 4.488, 9.323], [0.854, 7.152, 8.967], [9.433, 2.628, 10.818], [7.365, 2.613, 7.642], [4.949, 4.569, 11.473], [4.688, 10.034, 7.984], [3.715, 8.528, 9.906], [1.656, 7.598, 12.539], [0.687, 8.185, 10.182], [0.361, 9.843, 12.329], [10.065, 7.369, 7.964], [2.804, 2.816, 5.364], [7.881, 3.848, 8.56], [4.364, 0.776, 10.332], [6.203, 9.988, 13.737], [1.689, 9.894, 7.375], [1.978, 3.761, 7.641], [0.547, 3.115, 10.832], [5.985, 6.74, 10.388], [3.549, 8.567, 6.095], [7.71, 10.076, 8.031], [0.404, 10.317, 13.912], [1.656, 4.32, 10.474], [2.926, 2.761, 8.51], [8.186, 3.61, 5.345], [1.425, 3.113, 6.256], [5.891, 9.184, 10.456], [7.937, 4.19, 13.048], [7.508, 5.255, 11.783], [4.89, 7.885, 10.85], [8.671, 1.239, 10.406], [5.745, 0.611, 12.644], [0.407, 8.283, 11.801], [9.304, 6.249, 5.602], [7.235, 2.443, 6.02], [7.643, 9.903, 6.421], [7.726, 0.898, 5.729], [4.812, 9.537, 14.54], [2.316, 4.6, 11.956], [0.268, 4.088, 5.685], [0.856, 7.983, 5.786], [7.754, 4.286, 23.371], [8.823, 4.2, 19.822], [1.21, 2.533, 22.995], [9.123, 0.627, 19.74], [7.752, 0.786, 23.366], [-0.261, 9.534, 21.609], [9.125, 7.783, 21.896], [3.878, 0.881, 19.79], [2.982, 7.228, 15.084], [-0.263, 2.535, 21.608], [3.255, 5.377, 15.689], [3.239, 10.296, 12.52], [0.499, 3.331, 18.254], [2.462, 9.541, 21.412], [3.744, 7.57, 19.734], [1.211, 9.534, 22.997], [1.211, 6.032, 22.99], [6.462, 6.033, 22.998], [6.43, 3.408, 18.517], [1.946, 2.524, 19.231], [3.877, 7.786, 21.893], [3.169, 9.557, 19.095], [2.505, 7.786, 23.363], [8.497, 6.063, 19.156], [5.054, 6.846, 17.9], [5.232, 9.175, 18.545], [6.458, 2.533, 22.995], [0.224, 5.945, 18.819], [8.101, 2.387, 19.065], [5.656, 9.694, 16.538], [0.062, 0.784, 23.423], [4.933, 5.15, 16.754], [2.505, 4.283, 23.361], [9.125, 0.784, 21.896], [-0.077, 9.65, 19.084], [5.314, 7.787, 23.423], [4.987, 2.532, 21.605], [7.566, 9.622, 17.423], [9.054, 8.038, 19.701], [3.183, 9.583, 17.094], [3.125, 8.497, 13.533], [2.464, 6.035, 21.407], [8.512, 2.027, 17.132], [4.99, 6.035, 21.609], [3.872, 0.783, 21.895], [0.064, 4.286, 23.421], [6.677, 6.765, 18.944], [7.713, 9.534, 21.412], [6.46, 9.534, 22.995], [9.123, 4.284, 21.896], [7.755, 7.784, 23.369], [5.041, 2.019, 18.487], [0.064, 7.781, 23.422], [2.13, 6.21, 19.378], [0.073, 4.999, 17.069], [1.642, 9.502, 14.707], [9.527, 7.519, 12.235], [1.446, 0.471, 19.217], [5.237, 1.215, 16.729], [7.712, 6.034, 21.413], [-0.261, 6.033, 21.601], [5.313, 4.284, 23.42], [6.588, 0.959, 19.322], [1.533, 4.328, 15.75], [3.876, 4.284, 21.891], [5.311, 0.783, 23.422], [2.458, 2.529, 21.408], [2.504, 0.785, 23.371], [3.029, 4.355, 19.69], [7.709, 2.537, 21.411], [-0.105, 9.711, 17.151], [4.991, 9.535, 21.602], [8.808, 7.382, 14.763], [8.606, 5.33, 17.244], [6.911, 3.772, 16.061], [0.73, 1.371, 14.184], [3.829, 4.441, 14.002], [0.566, 3.672, 13.608], [8.768, 0.215, 16.25], [2.833, 6.422, 17.522], [7.079, 9.518, 19.371], [2.818, 1.158, 15.675], [0.269, 6.819, 16.133], [1.548, 8.269, 16.514], [7.018, 8.748, 13.078], [3.152, 2.439, 17.721], [7.015, 0.006, 15.046], [1.462, 8.31, 18.898], [7.783, 7.993, 11.436], [5.764, 7.705, 16.341]]}, "run_times": ["melt and quench of 2 cells with the learned potential PET-MAD, 64 runs (162 atoms): 1,805 to 4,701 s each on 4 vCPUs (AMD EPYC, Intel Xeon).", "r²SCAN relaxation, 128 runs (162 atoms): 118 to 1,779 s each on 16 vCPUs (AMD EPYC, Intel Xeon).", "HSE06 single point, 4 runs (162 atoms): 430 to 992 s each on 16 vCPUs (AMD EPYC, Intel Xeon)."]}